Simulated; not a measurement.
{"formula": "LaLuO3", "space_group": "R-3c", "property": "spin–orbit splittings at the band edges", "method": {"name": "r²SCAN with spin–orbit coupling", "program": "dft", "known_error": "In our tests on 11 semiconductors with no atom heavier than tellurium, r²SCAN's split-off energies were typically 5% under the measured ones (in Carrier and Wei, arXiv:cond-mat/0403409), while its gaps are usually too narrow, and its spin splittings have had only one test against measurement (Sakano et al., arXiv:1205.3005)."}, "notes": ["The bands, and so the gap, were made self-consistent with spin–orbit coupling, with no atom moved.", "The crystal has an inversion, which with time reversal keeps every level twofold, so no band's spins are split.", "r²SCAN puts lutetium's filled 4f level too high, so it may form the valence top here or mix into it, where a real crystal's doesn't.", "Coordinates of k are in the reciprocal axes of the conventional cell.", "The remaining notes are on the crystal's structure and ground state.", "The gap in r²SCAN is typically 20 to 30% too narrow, by our tests."], "caution": "The crystal's structure or ground state is in some doubt; see the notes after the results.", "values": {"r²SCAN_gap_without_the_coupling_eV": 4.35, "r²SCAN_gap_with_the_coupling_eV": 4.17, "valence_top_at": "Γ", "conduction_bottom_at": "near k = (0, 0, 0.25)", "valence_spin_splitting_meV": 0, "valence_spin_splitting_coefficient_α_eV_Å": 0, "conduction_spin_splitting_meV": 0, "conduction_spin_splitting_coefficient_α_eV_Å": 0}, "measured": ["Measured on LaLuO3 (perovskite, Pnma): optical gap 5.6 eV.", "Measured on LaLuO3 (Pnma): optical gap 5.6 eV (at an unstated temperature, on a single crystal)."], "structure": {"cell": {"a": 5.962, "c": 14.367}, "sites": [["La", "6a", 0, 0, 0.25], ["Lu", "6b", 0, 0, 0], ["O", "18e", 0.3905, 0, 0.25]], "relaxed_in": "r²SCAN", "starting_structure": "a calculated one from the Open Quantum Materials Database"}, "ground_state": {"method": "r²SCAN", "program": "dft", "energy_above_hull_meV_per_atom": 45, "magnetic_order": "none"}, "notes_on_the_results": {"notes": ["Without the coupling, neither edge is a threefold level that lies clear of the other bands, so no split-off energy is given.", "The remaining notes are on the crystal's structure and ground state.", "The crystal lies 45 meV per atom above another structure of this formula, one from the Materials Project in space group Pnma."]}, "run_times": {"this_property": ["r²SCAN+SOC single point with band energies (10 atoms, 4×4×4 k-mesh, with a search for the band edges over many further k-points): 8 s on 16 vCPUs (AMD EPYC)."]}}